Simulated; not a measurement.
{"formula": "Cu2CdSnSe4", "space_group": "I-42m", "property": "Seebeck coefficient against doping and temperature", "of": {"carriers": "holes"}, "method": {"name": "Boltzmann equation at a constant relaxation time, on r²SCAN's bands with spin–orbit coupling", "program": "The DFT code and BoltzTraP2 26.3.1", "known_error": "In our tests on six undoped semimetals at 300 K, it had the wrong sign in four, and missed the measured coefficients by 9 to 177 μV/K. In our tests on 18 doped crystals with gaps under 1 eV in r²SCAN, it missed 76 measured coefficients by 24 μV/K in the median, and nine in ten by under 100."}, "notes": ["BoltzTraP2 interpolated the bands from 142 k-points that symmetry leaves distinct, and misses further points near the edges by about 2 meV.", "The undoped values hang on the gap, and the coefficient above all on the assumption that electrons and holes have the same relaxation time.", "Each mass is that of one parabolic band with as many holes and the same conductivity or Seebeck coefficient. Those are of the holes alone, and count the undoped crystal's own among them.", "The values without an axis are for grains of all orientations side by side.", "While one sign of carrier conducts, the coefficient depends on how the relaxation time changes with energy, and not on its length. The second set of values has scattering in proportion to the density of states, which in doped crystals missed measurements by more, nearly always falling short, and sometimes had the wrong sign.", "Doping only moves the Fermi level in the static crystal's bands, which is crude at 10²¹ per cm³. Phonon drag and polarons are left out, and whether the crystal can be so doped or so heated isn't calculated.", "The remaining notes are on the crystal's structure and ground state.", "r²SCAN puts Cu's and Ag's filled d levels too high, so such a compound's gap is typically 0.6 to 1.1 eV too narrow, and can close."], "caution": "Some of these results are doubtful; see the notes after them.", "structure": {"cell": {"a": 5.853, "c": 11.466}, "sites": [["Cu", "4d", 0, 0.5, 0.25], ["Cd", "2a", 0, 0, 0], ["Sn", "2b", 0, 0, 0.5], ["Se", "8i", 0.2441, 0.2441, 0.3595]], "relaxed_in": "r²SCAN", "starting_structure": "a measured one from the Crystallography Open Database"}, "values": {"net_doping_per_cm3": [1e+18, 1e+19, 1e+20, 1e+21], "seebeck_coefficient_microvolt_per_K": {"300 K": [-46, 138, 167, 64], "600 K": [-46, 23, 231, 115], "900 K": [-45, -15, 197, 153]}, "seebeck_coefficient_with_scattering_by_density_of_states_microvolt_per_K": {"300 K": [-53, -109, -114, 34], "600 K": [-36, -53, -130, 19], "900 K": [-27, -34, -85, -61]}, "seebeck_coefficient_by_axis_microvolt_per_K": {"a": {"300 K": [-40, 150, 168, 66], "600 K": [-40, 35, 238, 120], "900 K": [-39, -6, 212, 159]}, "c": {"300 K": [-56, 117, 164, 59], "600 K": [-57, 1, 216, 105], "900 K": [-57, -33, 167, 139]}}, "conductivity_over_relaxation_time_1e18_per_ohm_m_s": {"300 K": [0.54, 0.53, 3.1, 30], "600 K": [1.6, 1.5, 3.3, 29], "900 K": [3.2, 3.1, 3.9, 27]}, "conductivity_over_relaxation_time_by_axis_1e18_per_ohm_m_s": {"a": {"300 K": [0.49, 0.51, 3.1, 31], "600 K": [1.5, 1.4, 3.3, 30], "900 K": [3.1, 2.9, 4.0, 29]}, "c": {"300 K": [0.62, 0.56, 3.1, 27], "600 K": [1.9, 1.6, 3.2, 26], "900 K": [3.5, 3.3, 3.8, 23]}}, "undoped_seebeck_coefficient_microvolt_per_K": {"300 K": -65, "600 K": -52, "900 K": -48}, "undoped_seebeck_coefficient_with_scattering_by_density_of_states_microvolt_per_K": {"300 K": -43, "600 K": -34, "900 K": -26}, "undoped_seebeck_coefficient_by_axis_microvolt_per_K": {"a": {"300 K": -61, "600 K": -46, "900 K": -42}, "c": {"300 K": -70, "600 K": -62, "900 K": -59}}, "undoped_conductivity_over_relaxation_time_1e18_per_ohm_m_s": {"300 K": 0.6, "600 K": 1.7, "900 K": 3.3}, "undoped_conductivity_over_relaxation_time_by_axis_1e18_per_ohm_m_s": {"a": {"300 K": 0.55, "600 K": 1.6, "900 K": 3.1}, "c": {"300 K": 0.69, "600 K": 1.9, "900 K": 3.6}}, "undoped_carriers_of_each_sign_per_cm3": {"300 K": 1.5e+18, "600 K": 6.7e+18, "900 K": 1.8e+19}, "fermi_level_below_the_valence_band_top_eV": {"300 K": [-0.07, -0.02, 0.05, 0.21], "600 K": [-0.14, -0.1, 0.01, 0.2], "900 K": [-0.2, -0.18, -0.06, 0.17]}, "conductivity_mass_in_electron_masses": {"300 K": [0.89, 0.89, 0.91, 0.94], "600 K": [0.93, 0.93, 0.93, 0.98], "900 K": [0.98, 0.98, 0.99, 1.1]}, "seebeck_mass_in_electron_masses": {"300 K": [1.3, 1.3, 1.6, 2.2], "600 K": [1.8, 1.8, 1.9, 2.1], "900 K": [2.0, 2.0, 2.0, 2.1]}, "highest_power_factor_over_relaxation_time_1e10_W_per_m_K2_s": {"300 K": 13, "600 K": 38, "900 K": 63}, "doping_at_that_power_factor_per_cm3": {"300 K": 6e+20, "600 K": 9e+20, "900 K": 1e+21}, "seebeck_coefficient_at_that_power_factor_microvolt_per_K": {"300 K": 86, "600 K": 122, "900 K": 153}, "with_a_coefficient_of_at_least_100_microvolt_per_K": {"highest_power_factor_over_relaxation_time_1e10_W_per_m_K2_s": {"300 K": 12}, "doping_at_that_power_factor_per_cm3": {"300 K": 4e+20}, "seebeck_coefficient_at_that_power_factor_microvolt_per_K": {"300 K": 102}}, "gap_of_these_bands_eV": 0.0}, "ground_state": {"method": "r²SCAN", "program": "dft", "energy_above_hull_meV_per_atom": 7, "magnetic_order": "none"}, "notes_on_the_results": {"notes": ["The undoped crystal's own electrons and holes change the coefficient by 10 μV/K or more up to 10¹⁹ per cm³ at 300 K, up to 10²⁰ at 600 K and up to 10²⁰ at 900 K, and the second set's often at heavier doping and lower temperature too. Those values, of which some even have their sign reversed, hang on the gap, and on giving electrons and holes the same relaxation time. r²SCAN can close a real gap.", "The bands have next to no gap or overlap, against a gap or overlap of under 0.05 eV without spin–orbit coupling. A narrow gap or an overlap can change much with the method, and these results with it.", "Within 0.3 eV of their top, the valence bands have maxima at Γ (one valley), at Γ (one valley, 0.09 eV lower) and at Γ (one valley, 0.13 eV lower).", "If the real crystal has a gap, even HSE06 may leave it too narrow or closed, since the structure was relaxed without one, which can move the bonds that set it.", "The highest power factor is sought among the dopings of 10¹⁷ to 10²¹ per cm³ that give the coefficient the carriers' own sign, and leave the Fermi level within 0.5 eV of the gap. At 900 K it is still rising at one of those limits. At 300 K its coefficient is under 100 μV/K in size, so the carriers' own conduction of heat would leave a poor thermoelectric."]}, "run_times": {"this_property": ["r²SCAN+SOC single point with band energies, 4 runs (8 atoms, 245 k-points): from 57 s (bands at 27 k-points) to 2.0 min (bands at 59 k-points) on 16 vCPUs (AMD EPYC), summing to 5.8 min.", "BoltzTraP2, band interpolation and Boltzmann transport (8 atoms, 10 bands, 142 irreducible k-points): 8 s on 4 vCPUs (AMD EPYC).", "BoltzTraP2, band interpolation and search for valleys (8 atoms, 10 bands, 142 irreducible k-points): 7 s on 4 vCPUs (AMD EPYC).", "Together these used 95 vCPU-minutes."]}}